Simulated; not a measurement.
{"formula": "C19H16ClNO", "space_group": "P-1", "property": "relaxed structure and formation energy", "method": {"name": "r²SCAN+rVV10", "program": "dft", "known_error": "On molecular and organic crystals with hydrogen in our tests, none with a Hubbard U, it put 14 formation energies 0.1 eV per atom below their measured enthalpies, and made volumes 5% too small, on average. Its competing phases and elements may have used any of our builds. Put on one zero, their energies agreed within 0.13 meV per atom in nine of ten, but about one magnetic run in fifty ended in another state."}, "notes": ["The hull is built from a list of measured and predicted phases of these elements, in the same method. Most of those were relaxed by a learned potential and then loosely by DFT, which in a few left the potential's cell as it was.", "The formation energy leaves out zero-point energy, which matters with so much hydrogen.", "The cohesive energy is relative to free atoms, and not to free molecules.", "An organic compound can lie far above the hull and still keep, since its bonds change only over high barriers.", "The groups are judged by their atoms' distances, and leave out bonds to metals.", "A label such as C1 counts that element's sites, in the structure's order.", "The formation energy is relative to graphite, H₂ molecules, O₂ molecules, N₂ molecules and Cl₂ molecules.", "Our list of phases has no other structure of this formula, so none was compared.", "In a crystal of molecules, the gap in r²SCAN+rVV10 was typically 35 to 45% narrower than by G₀W₀ in our tests."], "values": {"formation_energy_eV_per_atom": -0.056, "energy_above_hull_meV_per_atom": 224, "cohesive_energy_eV_per_atom": 5.13, "band_gap_eV": 2.07, "gap_is_direct": false, "least_direct_gap_eV": 2.19, "density_g_per_cm3": 1.43, "volume_Å3_per_atom": 9.5, "magnetic_order": "none", "covalent_groups_of_non_metals_per_formula_unit": {"C19H16ClNO": 1}, "dimensions_of_bonding": 0, "is_polar": false, "nearest_neighbours_Å": {"C–H": 1.08, "C–N": 1.29, "C–O": 1.35, "C–C": 1.37, "C–Cl": 1.74}, "neighbours": {"C1, C3, C8, C11, C12, C14, C15, C17, C18 and C19": "1 H at 1.08 to 1.09 Å and 2 C at 1.37 to 1.42 Å (C–C–C 118 to 122°)", "C2": "2 C at 1.39 Å (122° apart) and 1 Cl at 1.74 Å", "C4": "3 H at 1.09 Å and 1 C at 1.50 Å", "C5": "2 H at 1.09 Å (109° apart), 1 O at 1.44 Å and 1 C at 1.50 Å (O–C–C 107°)", "C6": "1 N at 1.39 Å and 2 C at 1.40 Å", "C7": "1 H at 1.10 Å, 1 N at 1.29 Å and 1 C at 1.45 Å (N–C–C 125°)", "C9": "1 O at 1.35 Å and 2 C at 1.41 Å", "C10, C13 and C16": "3 C at 1.41 to 1.45 Å", "H1, H2, H3, H4, H5, H6, H7, H8, H9, H10, H11, H12, H13, H14, H15 and H16": "1 C at 1.08 to 1.10 Å", "O": "2 C at 1.35 and 1.44 Å (119° apart)", "N": "2 C at 1.29 and 1.39 Å (119° apart)", "Cl": "1 C at 1.74 Å"}, "lowest_mixture_of_other_formulas": [{"formula": "C", "share_of_atoms": 0.434}, {"formula": "CH4", "space_group": "I-43m", "share_of_atoms": 0.329, "formation_energy_eV_per_atom": -0.258, "structure_is_from": "the Materials Project"}, {"formula": "NH4Cl", "space_group": "P-43m", "share_of_atoms": 0.158, "formation_energy_eV_per_atom": -0.706, "structure_is_from": "the Materials Project"}, {"formula": "H2O", "space_group": "R-3", "share_of_atoms": 0.079, "formation_energy_eV_per_atom": -1.067, "structure_is_from": "the Materials Project"}], "energy_above_that_mixture_meV_per_atom": 224}, "structure": {"cell": {"a": 7.753, "b": 8.457, "c": 11.584, "alpha": 75.48, "beta": 80.02, "gamma": 83.1}, "sites": [["C", "2i", 0.0187, 0.3346, 0.1328], ["C", "2i", 0.0421, 0.748, 0.9394], ["C", "2i", 0.0619, 0.2157, 0.9588], ["C", "2i", 0.0718, 0.0473, 0.6454], ["C", "2i", 0.1506, 0.2023, 0.6431], ["C", "2i", 0.1898, 0.3852, 0.1022], ["C", "2i", 0.217, 0.4323, 0.2856], ["C", "2i", 0.231, 0.2682, 0.9286], ["C", "2i", 0.2451, 0.4374, 0.4902], ["C", "2i", 0.2613, 0.5198, 0.3677], ["C", "2i", 0.2786, 0.5134, 0.5787], ["C", "2i", 0.2945, 0.3542, -0.0025], ["C", "2i", 0.3112, 0.6851, 0.3334], ["C", "2i", 0.323, 0.7813, 0.2137], ["C", "2i", 0.3283, 0.6703, 0.5455], ["C", "2i", 0.3433, 0.7608, 0.4243], ["C", "2i", 0.3622, 0.9423, 0.1858], ["C", "2i", 0.3833, 0.9262, 0.3925], ["C", "2i", 0.3922, 1.0164, 0.2756], ["H", "2i", 0.0113, 0.1492, 0.905], ["H", "2i", 0.0305, 0.9266, 0.4119], ["H", "2i", 0.0126, -0.0075, 0.737], ["H", "2i", 0.0671, 0.6362, 0.7898], ["H", "2i", 0.0549, 0.2852, 0.685], ["H", "2i", 0.1459, 0.3234, 0.3294], ["H", "2i", 0.171, 0.9581, 0.6148], ["H", "2i", 0.2667, 0.1764, 0.6887], ["H", "2i", 0.2705, 0.4464, 0.6719], ["H", "2i", 0.316, 0.2394, 0.8507], ["H", "2i", 0.3008, 0.7261, 0.1436], ["H", "2i", 0.3583, 0.7267, 0.6135], ["H", "2i", 0.3678, 1.0131, 0.0934], ["H", "2i", 0.4258, 0.3959, 0.9724], ["H", "2i", 0.4007, 0.9828, 0.4634], ["H", "2i", 0.4197, 0.1441, 0.2529], ["O", "2i", 0.2019, 0.2814, 0.5183], ["N", "2i", 0.2566, 0.4719, 0.1698], ["Cl", "2i", 0.2558, 0.8081, 0.9001]], "relaxed_in": "r²SCAN+rVV10", "before_relaxation": {"source": "a measured one from the Crystallography Open Database", "space_group": "P-1", "cell": {"a": 8.008, "b": 8.731, "c": 11.704, "alpha": 76.25, "beta": 79.79, "gamma": 84.34}, "sites": [["C", "2i", 0.0167, 0.3385, 0.1353], ["C", "2i", 0.0424, 0.7431, 0.935], ["C", "2i", 0.0599, 0.2167, 0.9681], ["C", "2i", 0.0766, 0.0582, 0.6407], ["C", "2i", 0.1491, 0.2096, 0.6387], ["C", "2i", 0.1833, 0.382, 0.1084], ["C", "2i", 0.2129, 0.4316, 0.2882], ["C", "2i", 0.2254, 0.2617, 0.9407], ["C", "2i", 0.2428, 0.4382, 0.49], ["C", "2i", 0.2593, 0.5173, 0.3702], ["C", "2i", 0.2794, 0.5141, 0.5766], ["C", "2i", 0.2871, 0.3454, 0.0087], ["C", "2i", 0.3095, 0.677, 0.336], ["C", "2i", 0.3234, 0.7695, 0.2178], ["C", "2i", 0.3283, 0.6636, 0.544], ["C", "2i", 0.3432, 0.7514, 0.4249], ["C", "2i", 0.3653, 0.9241, 0.1907], ["C", "2i", 0.3875, 0.9097, 0.3925], ["C", "2i", 0.397, 0.9953, 0.2786], ["H", "2i", 0.0186, 0.1605, 0.9219], ["H", "2i", 0.0203, 0.9202, 0.3998], ["H", "2i", 0.0425, 0.0036, 0.7218], ["H", "2i", 0.0549, 0.6355, 0.7995], ["H", "2i", 0.0651, 0.2754, 0.6785], ["H", "2i", 0.148, 0.336, 0.3282], ["H", "2i", 0.1609, 0.9938, 0.6015], ["H", "2i", 0.247, 0.1891, 0.6796], ["H", "2i", 0.268, 0.452, 0.659], ["H", "2i", 0.2963, 0.235, 0.8754], ["H", "2i", 0.303, 0.722, 0.156], ["H", "2i", 0.346, 0.709, 0.607], ["H", "2i", 0.375, 0.985, 0.113], ["H", "2i", 0.3979, 0.3774, 0.9879], ["H", "2i", 0.4, 0.949, 0.455], ["H", "2i", 0.424, 0.109, 0.254], ["O", "2i", 0.1981, 0.2875, 0.517], ["N", "2i", 0.2504, 0.4692, 0.1751], ["Cl", "2i", 0.2519, 0.7958, 0.9002]]}}, "measured": ["Measured at 296 K: a = 8.008 Å, b = 8.731 Å, c = 11.704 Å, α = 76.25°, β = 79.79° and γ = 84.34° (Vesek et al., Acta Crystallographica E, 2012; COD 2235767). The relaxed volume is 7.6% smaller. In the measured cell, the relaxed fractional coordinates put every atom but H within 0.19 Å of its measured place, and every H within 0.34 Å. A measured place of H is often rough, above all where it was found with X-rays, which hardly see H and put it too near the atom that it is bonded to."], "notes_on_the_results": {"notes": ["DFT reaches this structure both by itself and after a learned potential has taken the relaxation's first steps. No distortion of lower symmetry was looked for, except any that an order of spins or orbitals brings, so the crystal may be unstable against one.", "Its volume ends 8% smaller than in the measured structure from which it began. The calculation leaves out thermal and zero-point expansion.", "The strongest bonds, judged by their lengths, form separate C₁₉H₁₆ONCl groups, and the shortest contact between those is H–H at 1.96 Å. Between atoms other than H it is C–C at 3.31 Å.", "No moments survive from a start with parallel spins.", "The band gap is indirect, from the zone-boundary point k = (0.5, 0, 0) to the zone-boundary point k = (0, 0, 0.5). The least direct gap lies at the zone-boundary point k = (0, 0, 0.5). Here k is in the reciprocal axes of the conventional cell."]}, "run_times": {"relaxation_and_ground_state": ["The learned potential PET-MAD, first guess at the structure, which DFT may not use (76 atoms): 47 s on 4 vCPUs (Intel Xeon).", "r²SCAN+rVV10 single point, 2 runs (76 atoms, 18 k-points, spin-polarised): 14 to 15 s each on 16 vCPUs (AMD EPYC).", "r²SCAN+rVV10 relaxation, 4 runs (76 atoms): from 8 s (18 k-points, 2 steps) to 56 s (72 k-points, 2 steps) on 16 vCPUs, summing to 2.1 min.", "r²SCAN+rVV10 single point with band energies, 2 runs (76 atoms, 18 k-points): 17 s (bands at 45 k-points) and 34 s (bands at 96 k-points) on 16 vCPUs (AMD EPYC).", "Together these used 59 vCPU-minutes."]}}